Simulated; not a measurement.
{"formula": "Na3CoSn3S8", "space_group": "R-3m", "property": "effective masses", "method": {"name": "r²SCAN without spin–orbit coupling or phonons, as the bare bands' conductivity masses, averaged over each edge's carriers at 300 K", "program": "The DFT code and BoltzTraP2 26.3.1", "known_error": "We have no test on magnets, whose masses depend strongly on the functional."}, "notes": ["A carrier's mass is the harmonic mean over directions.", "The distance to the next band is the least at one k-point, among the states within 0.1 eV of the edge.", "The masses are averaged over magnetic domains.", "Spin–orbit coupling on its heavy atoms can change the masses markedly.", "The moments are held in their order, which a real crystal may have lost at 300 K. Another order, even of nearly the same energy, can halve or double a heavy mass.", "The remaining notes are on the crystal's structure and ground state.", "r²SCAN can choose the wrong magnetic order, or give one to a crystal that really has none."], "caution": "Some of these results are doubtful; see the notes after them.", "values": {"electron_mass_mₑ": 1.1, "electron_masses_by_direction_mₑ": {"in the ab plane": 0.96, "along c": 1.4}, "electron_density_of_states_mass_mₑ": 1.8, "effective_density_of_conduction_states_at_300_K_per_cm3": 6.2e+19, "distance_to_the_next_conduction_band_of_its_spin_eV": 0.11, "hole_mass_mₑ": 2.0, "hole_masses_by_direction_mₑ": {"in the ab plane": 1.5, "along c": 6.4}, "hole_density_of_states_mass_mₑ": 4.1, "effective_density_of_valence_states_at_300_K_per_cm3": 2.1e+20, "distance_to_the_next_valence_band_of_its_spin_eV": 0.01}, "structure": {"cell": {"a": 7.438, "c": 20.268}, "sites": [["Na", "9d", 0.5, 0, 0.5], ["Co", "3a", 0, 0, 0], ["Sn", "9e", 0.5, 0, 0], ["S", "6c", 0, 0, 0.2565], ["S", "18h", 0.1606, 0.8394, 0.067]], "relaxed_in": "r²SCAN", "starting_structure": "a calculated one from the Alexandria database"}, "ground_state": {"method": "r²SCAN", "program": "dft", "energy_above_hull_meV_per_atom": 52, "magnetic_order": "antiferromagnetic", "kind_of_order_is_decided_in_this_method": false}, "notes_on_the_results": {"notes": ["HSE06 leaves no gap, so the real crystal may be a semimetal without these band edges.", "The magnetic cell is twice as large as the crystal's primitive cell. That folds the bands, so the next band can be the same one, brought from another wavevector.", "The remaining notes are on the crystal's structure and ground state.", "The magnetic order is undecided, since the states that were compared may fill their orbitals differently.", "In its magnetic order, a distortion shifts atoms by up to 0.01 Å, which is averaged out in the structure that is given.", "The ground state's band edges weren't searched for again with spin–orbit coupling, so its gap with that may be too wide.", "Without a U, the gap in r²SCAN of a compound with moments on an open d shell can be several times too narrow."]}, "run_times": {"this_property": ["r²SCAN single point with band energies, 7 runs (30 atoms, 60 k-points, spin-polarised): from 30 s (bands at 2 k-points) to 4.1 min (bands at 320 k-points) on 16 vCPUs, summing to 11 min.", "BoltzTraP2, band interpolation and Boltzmann transport (30 atoms, 16 bands, 560 irreducible k-points): 20 s on 4 vCPUs (AMD EPYC).", "Together these used 3.1 vCPU-hours."]}}